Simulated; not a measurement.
{"formula": "Ca6PtP2", "space_group": "P-62m", "property": "relaxed structure and formation energy", "method": {"name": "r²SCAN+rVV10", "program": "dft", "known_error": "On compounds with a large volume per atom in our tests, it missed measured formation enthalpies by 0.06 eV per atom and volumes by 1.7% on average. Its competing phases and elements may have used any of our builds. Put on one zero, their energies agreed within 0.13 meV per atom in nine of ten, but about one magnetic run in fifty ended in another state."}, "notes": ["A learned potential took the relaxation's first steps, and DFT finished it. No distortion of lower symmetry was looked for, except any that an order of spins or orbitals brings, so the crystal may be unstable against one.", "The values with spin–orbit coupling rest on a further run, with no atom moved and the spins started along c. All the others leave it out.", "The hull is built from a list of measured and predicted phases of these elements, in the same method. Most of those were relaxed by a learned potential and then loosely by DFT, which in a few left the potential's cell as it was.", "In our tests the cohesive energies of 22 transition metals missed by 0.4 eV per atom on average, and a compound carries its elements' errors in proportion.", "The states at the Fermi level are averaged over about 0.1 eV.", "A label such as Ca1 counts that element's sites, in the structure's order.", "The formation energy is relative to fcc Ca, fcc Pt and black P (measured enthalpies usually start from red P or else from white P, which lies higher).", "Our list of phases has no other structure of this formula, so none was compared."], "caution": "Some of these results are doubtful; see the notes after them.", "values": {"formation_energy_eV_per_atom": -0.96, "energy_above_hull_meV_per_atom": 70, "cohesive_energy_eV_per_atom": 3.9, "band_gap_eV": 0.0, "states_at_fermi_level_per_eV_per_atom": 0.45, "unenhanced_sommerfeld_coefficient_mJ_per_K2_per_mol_of_atoms": 1.06, "density_g_per_cm3": 3.63, "volume_Å3_per_atom": 25.26, "magnetic_order": "ferromagnetic", "kind_of_order_is_decided_in_this_method": false, "net_moment_μB_per_formula_unit": 0.67, "formation_energy_with_spin_orbit_eV_per_atom": -0.959, "band_gap_with_spin_orbit_eV": 0.0, "states_at_fermi_level_with_spin_orbit_per_eV_per_atom": 0.5, "dimensions_of_bonding": 3, "is_polar": false, "nearest_neighbours_Å": {"Ca–P": 2.9, "Ca–Pt": 2.97}, "neighbours": {"Ca1": "1 Pt at 3.19 Å, 4 P at 3.21 Å and 6 Ca (2 at 3.36 and 4 at 3.56 Å)", "Ca2": "2 P at 2.90 Å, 2 Pt at 2.97 Å and 8 Ca (2 at 3.36, 2 at 3.44 and 4 at 3.56 Å)", "Pt": "9 Ca (6 at 2.97 and 3 at 3.19 Å) [tricapped trigonal prism]", "P": "9 Ca (3 at 2.90 and 6 at 3.21 Å) [PCa₉ tricapped trigonal prism]"}, "lowest_mixture_of_other_formulas": [{"formula": "Ca5P3", "space_group": "P6_3/mcm", "share_of_atoms": 0.593, "formation_energy_eV_per_atom": -1.28, "structure_is_by_analogy": true}, {"formula": "Ca5Pt2", "space_group": "C2/c", "share_of_atoms": 0.389, "formation_energy_eV_per_atom": -0.699, "structure_is_from": "the Materials Project"}, {"formula": "Ca", "share_of_atoms": 0.018}], "energy_above_that_mixture_meV_per_atom": 70}, "structure": {"cell": {"a": 7.703, "c": 4.424}, "sites": [["Ca", "3f", 0.4137, 0, 0], ["Ca", "3g", 0.7425, 0, 0.5], ["Pt", "1a", 0, 0, 0], ["P", "2d", "1/3", "2/3", 0.5]], "relaxed_in": "r²SCAN+rVV10", "before_relaxation": {"source": "a calculated one from the Alexandria database", "space_group": "P-62m", "cell": {"a": 7.753, "c": 4.472}, "sites": [["Ca", "3f", 0.4115, 0, 0], ["Ca", "3g", 0.7415, 0, 0.5], ["Pt", "1a", 0, 0, 0], ["P", "2d", "1/3", "2/3", 0.5]]}}, "notes_on_the_results": {"notes": ["Through its 4 P, Ca1 shares edges with 8 Ca, and corners with 16 Ca (Ca–P–Ca 71 to 138°). Through its 2 P, Ca2 shares edges with 2 Ca, and corners with 12 Ca (Ca–P–Ca 71 to 136°). That count leaves out Pt.", "The magnetic order is undecided, since a rougher run with opposed spins, which are slight within the atomic spheres, ended near or below parallel spins and wasn't followed up. DFT often gives a metal weak moments that the real one lacks, so this one's may not be real."]}, "run_times": {"relaxation_and_ground_state": ["The learned potential PET-MAD, first guess at the structure, which DFT may not use (9 atoms): 13 s on 4 vCPUs (AMD EPYC).", "r²SCAN+rVV10 single point, 8 runs (9 atoms): from 8 s (225 k-points, light settings) to 32 s (225 k-points, spin-polarised, light settings) on 4 vCPUs, summing to 3.0 min.", "r²SCAN+rVV10 single point, 5 runs (spin-polarised): from 14 s (9 atoms, 539 k-points) to 1.8 min (18 atoms, 162 k-points, light settings) on 16 vCPUs, summing to 2.9 min.", "r²SCAN+rVV10 relaxation (9 atoms, 225 k-points, spin-polarised, 3 steps): 12 s on 16 vCPUs (AMD EPYC).", "r²SCAN+rVV10 single point with band energies (9 atoms, 539 k-points, bands at 116 k-points, spin-polarised): 21 s on 16 vCPUs (AMD EPYC).", "r²SCAN+rVV10 single point with density of states (9 atoms, 112 k-points, 896-point k-mesh for the density of states, spin-polarised): 16 s on 16 vCPUs (AMD EPYC).", "r²SCAN+rVV10+SOC single point with density of states (9 atoms, 112 k-points, 896-point k-mesh for the density of states): 25 s on 16 vCPUs (AMD EPYC).", "Together these used 79 vCPU-minutes."]}}